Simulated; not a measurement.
{"formula": "Y(BH4)3", "space_group": "Fm-3c", "property": "relaxed structure and formation energy", "method": {"name": "r²SCAN", "program": "dft", "known_error": "On compounds other than oxides and halides in our tests, it missed measured formation enthalpies by 0.06 eV per atom and volumes by 1.6% on average. Its competing phases and elements may have used any of our builds. Put on one zero, their energies agreed within 0.13 meV per atom in nine of ten, but about one magnetic run in fifty ended in another state."}, "notes": ["A learned potential took the relaxation's first steps, and DFT finished it. No distortion of lower symmetry was looked for, except any that an order of spins or orbitals brings, so the crystal may be unstable against one.", "The hull is built from a list of measured and predicted phases of these elements, in the same method. Most of those were relaxed by a learned potential and then loosely by DFT, which in a few left the potential's cell as it was.", "In our tests the cohesive energies of 22 transition metals missed by 0.4 eV per atom on average, and a compound carries its elements' errors in proportion.", "The formation energy leaves out zero-point energy, which matters with so much hydrogen.", "Through its 12 H, Y shares edges with 6 B. Through its 4 H, B shares edges with 2 Y.", "The formation energy is relative to hcp Y (ferromagnetic in r²SCAN, unlike the real metal; the moments lower that metal by about 40 meV per Y atom), α-rhombohedral B and H₂ molecules.", "The gap in r²SCAN is typically 20 to 30% too narrow, by our tests."], "values": {"formation_energy_eV_per_atom": -0.335, "energy_above_hull_meV_per_atom": 0, "cohesive_energy_eV_per_atom": 3.51, "band_gap_eV": 5.07, "gap_is_direct": true, "least_direct_gap_eV": 5.07, "density_g_per_cm3": 1.33, "volume_Å3_per_atom": 10.38, "magnetic_order": "none", "dimensions_of_bonding": 3, "is_polar": false, "nearest_neighbours_Å": {"B–H": 1.22, "Y–H": 2.31}, "neighbours": {"Y": "12 H at 2.31 Å [YH₁₂ icosahedron]", "B": "4 H at 1.22 Å", "H": "1 B at 1.22 Å and 1 Y at 2.31 Å"}, "lowest_mixture_of_other_formulas": [{"formula": "H2", "share_of_atoms": 0.422}, {"formula": "YB12H12", "space_group": "C2/c", "share_of_atoms": 0.391, "formation_energy_eV_per_atom": -0.292, "structure_is_by_analogy": true}, {"formula": "YH3", "space_group": "P6_3cm", "share_of_atoms": 0.188, "formation_energy_eV_per_atom": -0.714, "structure_is_from": "the Materials Project"}], "energy_above_that_mixture_meV_per_atom": -87}, "structure": {"cell": {"a": 10.993}, "sites": [["Y", "8b", 0, 0, 0], ["B", "24c", 0.25, 0, 0], ["H", "96i", 0, 0.0927, 0.1886]], "relaxed_in": "r²SCAN", "before_relaxation": {"source": "a calculated one from the Open Quantum Materials Database", "space_group": "Fm-3c", "cell": {"a": 10.861}, "sites": [["Y", "8b", 0, 0, 0], ["B", "24c", 0.25, 0, 0], ["H", "96i", 0, 0.095, 0.1883]]}}, "notes_on_the_results": {"notes": ["Another structure of this formula, one from the Materials Project in space group Pa-3, lies 2 meV per atom above the crystal, which counts as a tie, and its volume is about 3% smaller.", "The relaxed crystal is itself among the listed phases, one built by analogy with a form of LuB₃H₁₂.", "No moments survive from a start with parallel spins.", "The band gap is direct, at Γ."]}, "run_times": {"relaxation_and_ground_state": ["The learned potential PET-MAD, first guess at the structure, which DFT may not use (32 atoms): 14 s on 4 vCPUs (AMD EPYC).", "r²SCAN single point, 2 runs (32 atoms): 4 s (5×5×5 k-mesh) and 7 s (3×3×3 k-mesh, spin-polarised) on 4 vCPUs (AMD EPYC).", "r²SCAN relaxation (32 atoms, 3×3×3 k-mesh, 5 steps): 8 s on 4 vCPUs (AMD EPYC).", "r²SCAN single point with band energies (32 atoms, 3×3×3 k-mesh, bands at 20 k-points): 4 s on 16 vCPUs (AMD EPYC).", "r²SCAN single point with band energies (32 atoms, 3×3×3 k-mesh, bands at 2 k-points): 6 s on 4 vCPUs (AMD EPYC).", "Together these used 3.7 vCPU-minutes."]}}